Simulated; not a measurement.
{"formula": "TmRhAl", "space_group": "Pnma", "property": "Bader charges", "method": {"name": "r²SCAN, with Bader's analysis of the density", "program": "our DFT code", "known_error": "In our tests on ten compounds of lanthanides with 4f in the core, our DFT code's charge on the lanthanide was 0.03 to 0.08 e higher than VASP's, and no other element's differed by more."}, "notes": ["A Bader charge is not an oxidation state: in a salt it's usually smaller, and in an alloy it also counts how the atoms share the space.", "Our own script averages the atoms' charges, and gives any maximum of the density on a bond between two like atoms of a non-metal or metalloid to those atoms.", "Electrons between the atoms, as in an electride, count as an atom's unless the density has a maximum there.", "The remaining notes are on the crystal's structure and ground state.", "Tm is calculated as trivalent, with its 4f electrons held in the core, so their moment and levels are left out. Its PAW file is pslibrary's, regenerated with an added f projector that was set by agreement with VASP."], "caution": "The crystal's structure or ground state is in some doubt; see the notes after the results.", "values": {"mean_charges_e": {"Tm": 1.54, "Rh": -2.82, "Al": 1.27}, "mean_basin_volumes_Å3": {"Tm": 15.3, "Rh": 29.6, "Al": 10.2}}, "structure": {"cell": {"a": 6.75, "b": 4.139, "c": 7.884}, "sites": [["Tm", "4c", 0.0367, 0.25, 0.1783], ["Rh", "4c", 0.2626, 0.25, 0.8762], ["Al", "4c", 0.1352, 0.25, 0.5588]], "relaxed_in": "r²SCAN", "starting_structure": "a calculated one from the Materials Project"}, "ground_state": {"method": "r²SCAN", "program": "our DFT code", "energy_above_hull_meV_per_atom": 0, "magnetic_order_without_4f_moments": "none"}, "notes_on_the_results": {"notes": ["The remaining notes are on the crystal's structure and ground state.", "Learned potentials relaxed some other structures of this formula and put them higher, and DFT didn't calculate them, so one may still be lower."]}, "run_times": {"this_property": ["Our DFT code, r²SCAN single point with Bader charges (12 atoms, 420 k-points): 14 s on 16 vCPUs (AMD EPYC)."]}}